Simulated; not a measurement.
{"property": "core-level binding energies and their shifts (XPS)", "surface": "hydroxylated monoclinic HfO₂(-111), with 2.3 terminal OH and 2.3 bridging OH per nm²", "species": "SiH2(NHtBu)2 (bis(tert-butylamino)silane), adsorbed whole. 2 of its N are each bonded to 1 Hf of the surface; its Si is bonded to 1 O of the surface.", "structure_from": "r²SCAN+rVV10 in our DFT code relaxed it, after a search with a learned potential. It's the lowest structure found in which the adsorbate stays whole, and its reactions, which may lead lower, weren't searched for. In that functional it lies at -1.73 eV from the clean slab and the free adsorbate.", "series": ["Core levels after adsorption of the disubstituted silanes, SiH2X2, on hydroxylated monoclinic HfO₂(-111), with 2.3 terminal OH and 2.3 bridging OH per nm², changing the group X", "Core levels after adsorption of SiH2(NHtBu)2 on hydroxylated crystalline oxides, changing the oxide", "Core levels after adsorption of SiH2(NHtBu)2 on the metals, nitrides and oxides that meet in selective deposition, changing the surface", "Core levels after adsorption of SiH2(NHtBu)2 on monoclinic HfO₂(-111), changing how the surface is ended"], "slab": "The slab was cut from the bulk crystal, with 3 trilayers, of which the lowest is held. Water was split on it, at places that were sought with the learned potential PET-MAD and ranked in r²SCAN+rVV10. Its back has the same ending, which is held too. Here its cell has 34 H, 78 O, 36 Hf, Si, 8 C and 2 N in all, on 1.31 nm², which makes 0.76 of the added species per nm². A terminal OH can lean over to bridge two Hf at almost no change of energy, so an adsorbate can move it. On the like face of ZrO₂ every OH is bridging.", "definition": "A binding energy is the energy that takes one electron out of that atom's core shell, with the other electrons relaxed and the nuclei held, as in the main line of an X-ray photoelectron spectrum (XPS). It counts from the clean face's vacuum level, with the substrate's own lines held where they are on the clean face, as spectra are aligned in practice. A measured spectrum counts from the sample's Fermi level, and so lies several eV lower, so it's the distances between the lines here, the substrate's included, that compare with one. A shift is this line less the other, so that a positive one is a higher binding energy. Its initial-state part is the change in the depth of the shell's Kohn–Sham level without a hole, and its final-state part is the rest, which is negative where the hole is better screened. Satellites, multiplets and vibrations are left out.", "method": "Plane-wave PAW DFT in VASP 6.6.1, in r²SCAN, HSE06 and PBEsol, all on that one structure, with a cutoff of 450 eV, real-space projectors, Gaussian smearing of 0.05 eV, the Γ point, and the Coulomb kernel cut off across the vacuum. The PAW files are H, O, Hf_sv_GW, Si_GW, C and N_GW. Each energy is the difference of two self-consistent total energies, with and without the hole (ΔSCF). The hole is spherical and has no spin, and the rest of the core is frozen. The runs have no spin. The electron leaves the slab. Our own classical correction turns the thin slab, with a hole in every cell, into a thick solid with one hole. It treats the hole as a charge in a layered dielectric (after Komsa and Pasquarello, Phys. Rev. Lett. 110, 095505, 2013), whose permittivity is the slab's own answer to a field in r²SCAN. With a hole the bands' fillings are held, with few or no empty bands, so VASP's warnings of too few bands and of their order are expected. The energy is minimised until a step gains under 3 meV, or for at most 16 steps (twice, if those still gain over 30), in PBEsol from the ground state's orbitals, and then in each other functional from the last one's. That aims at the state which grows out of the ground state, though where the hole pulls an empty level down, electrons can drift into it. Charges are Bader's, from critic2, and count the hole's own. They're only a rough guide to a shift, since a hole makes its atom's basin swell, and the border between two atoms of one element moves easily. So a species' gain of Bader electrons overstates what the hole draws from the slab, most of all where its atom is bonded to the surface. A bond here is a distance within about 0.4 Å of the sum of two covalent radii.", "scale": "The calculation gives only differences, so each functional is made to match one measured line of each element, which no shift depends on: Si 2p3/2 at 107.1 eV in SiH4 gas (our estimate from the 107.3 eV that Ozaki et al., 2016 give for Si 2p, which we take for the doublet's centre); N 1s at 405.52 eV in NH3 gas (as given by Jana and Herbert, 2023); C 1s at 290.84 eV in CH4 gas (as given by Wang and Chong, 2025); Hf 4f7/2 at 14.2 eV from the Fermi level in hafnium (as given by the X-Ray Data Booklet), with HSE06 made to match r²SCAN on HfCl4 gas instead; O 1s at 539.9 eV in H2O gas (as given by Ozaki et al., 2016). ", "known_errors": "Our lab check was on OH, water and small molecules on oxides, half of them on TiO₂. r²SCAN missed 14 measured shifts between two lines of one element in one sample by 0.30 eV on average, or 11% of their mean size (HSE06 by 0.31 eV and PBEsol by 0.29 eV), and by 1.1 at most, and had the right sign in 14 of the 14 of 0.2 eV or more. It missed 4 distances between lines of unlike elements by 0.34 eV on average, or 0.16% (HSE06 by 0.26 eV and PBEsol by 0.53 eV), and by 0.5 at most. That met our own marks. It had no case like this one, with such a species on this sort of substrate, so these values' errors may be larger. A transition metal's own line in a compound is less sure: r²SCAN missed 6 measured shifts of Ti, Cr, Fe and Co between gases by 0.45 eV on average, or 18% (HSE06 by 0.30 eV). The scale of Hf is set in a metallic crystal, and carries over to other materials less well. On such scales r²SCAN's binding energies of gases were off from measurements by -0.1 to +0.1 eV for Sn, -1.2 to -0.3 eV for Ti, -1.1 to -0.3 eV for Cr, +0.3 to +0.4 eV for Fe and +0.2 to +0.9 eV for Co (at most 0.3%), and no other element was tested. A distance between such a line and another element's has that error too, and shifts between like compounds should be surer. On the molecules by which we chose the PAW files, r²SCAN's shifts differed on average from those of all-electron PySCF, whose whole core relaxes, by 0.18 eV for Si (7%; 6 molecules; 0.11 eV in the final-state part alone), 0.04 eV for N (1%; 8 molecules; 0.02 eV in the final-state part alone), 0.05 eV for C (1%; 10 molecules; 0.03 eV in the final-state part alone), 0.04 eV for Hf (2%; 3 molecules; 0.25 eV in the final-state part alone) and 0.03 eV for O (2%; 8 molecules; 0.05 eV in the final-state part alone). In tests on a few insulators and semiconductors, a line moved by 0.03 eV on average and 0.16 at most with the holes twice as far apart, at the same coverage (21 holes, in PBEsol); by 0.03 eV on average and 0.10 at most with a thicker slab (9 holes, in PBEsol); by 0.01 eV on average and 0.08 at most with a finer k-mesh (15 holes, in PBEsol); by 0.03 eV on average and 0.13 at most with a cutoff of 600 eV and exact projectors (9 holes, in r²SCAN). Between our thin slabs of one compound, the distance of the substrate's own lines from each other varies by up to about 0.4 eV (0.7 in SrTiO₃). No shift of a surface species from a free molecule was checked against measurements, and such a one also has the error of the face's vacuum level. The lines are for this coverage, and include the field of the species in the other cells. In three PBEsol tests outside metals, a quarter of the coverage moved a line by 0.14 to 0.37 eV, or 14 to 27% of the species' change to the vacuum level. A line also depends on its structure: bonds 0.02 Å shorter moved one molecule's Hf 4f by 0.22 eV.", "substrate": {"about": "Its own lines are of a hole on one atom near the clean slab's middle, which is only 5 Å under its outermost atoms, moved by their initial-state shifts to the mean of that element's atoms there.", "binding_energy_eV": {"Hf 4f7/2": {"r²SCAN": 21.33, "HSE06": 21.31, "PBEsol": 20.97}, "O 1s": {"r²SCAN": 535.2, "HSE06": 535.2, "PBEsol": 535.35}}, "standard_deviation_of_those_atoms'_levels_in_r²SCAN_eV": {"Hf": 0.05, "O": 0.21}, "electronic_permittivity_in_the_slab's_middle_in_r²SCAN": 4.5, "change_of_the_vacuum_level_from_the_clean_face's_in_r²SCAN_eV": -0.44}, "lines": [{"line": "Si 2p3/2", "atom": "Si1", "which_is": "Si in SiH2(NHtBu)2, bonded to 2 H and 2 N, and to O of the surface", "atoms_like_it_with_itself": 1, "bond_lengths_ang": {"H": [1.47, 1.5], "N": [1.89, 1.98], "surface O": [1.73]}, "height_over_the_clean_face's_outermost_heavy_atom_ang": 0.7, "binding_energy_eV": {"r²SCAN": 105.84, "HSE06": 105.91, "PBEsol": 105.74}, "shifts": [{"from": "free SiH2(NHtBu)2's Si bonded to 2 H and 2 N", "eV": {"r²SCAN": -0.43, "HSE06": -0.4, "PBEsol": -0.47}, "initial-state_part_in_r²SCAN_eV": 0.92, "final-state_part_in_r²SCAN_eV": -1.35}], "in_r²SCAN": {"bader_charge_without_and_with_the_hole_e": [2.9, 2.44], "species'_gain_of_bader_electrons_with_the_hole": 0.31, "correction_for_the_hole's_images_already_included_eV": 2.68}}, {"line": "N 1s", "atom": "N2", "which_is": "N in SiH2(NHtBu)2, bonded to H, C and Si, and to Hf of the surface", "atoms_like_it_with_itself": 2, "bond_lengths_ang": {"H": [1.02], "C": [1.5], "Si": [1.98], "surface Hf": [2.27]}, "height_over_the_clean_face's_outermost_heavy_atom_ang": 0.7, "binding_energy_eV": {"r²SCAN": 402.7, "HSE06": 402.76, "PBEsol": 402.82}, "shifts": [{"from": "free SiH2(NHtBu)2's N bonded to H, C and Si", "eV": {"r²SCAN": -0.86, "HSE06": -0.8, "PBEsol": -0.85}, "initial-state_part_in_r²SCAN_eV": 0.63, "final-state_part_in_r²SCAN_eV": -1.49}], "in_r²SCAN": {"bader_charge_without_and_with_the_hole_e": [-1.45, -1.33], "species'_gain_of_bader_electrons_with_the_hole": 0.23, "correction_for_the_hole's_images_already_included_eV": 2.69}}, {"line": "C 1s", "atom": "C3", "which_is": "C in SiH2(NHtBu)2, bonded to N and 3 C", "atoms_like_it_with_itself": 2, "bond_lengths_ang": {"N": [1.5], "C": [1.52, 1.54, 1.54]}, "height_over_the_clean_face's_outermost_heavy_atom_ang": 1.8, "binding_energy_eV": {"r²SCAN": 290.73, "HSE06": 290.81, "PBEsol": 290.81}, "shifts": [{"from": "free SiH2(NHtBu)2's C bonded to N and 3 C", "eV": {"r²SCAN": -0.68, "HSE06": -0.65, "PBEsol": -0.7}, "initial-state_part_in_r²SCAN_eV": 0.43, "final-state_part_in_r²SCAN_eV": -1.11}], "in_r²SCAN": {"bader_charge_without_and_with_the_hole_e": [0.39, -0.69], "species'_gain_of_bader_electrons_with_the_hole": 0.15, "correction_for_the_hole's_images_already_included_eV": 2.82}}, {"line": "C 1s", "atom": "C4", "which_is": "C in SiH2(NHtBu)2, bonded to 3 H and C", "atoms_like_it_with_itself": 6, "bond_lengths_ang": {"H": [1.09, 1.09, 1.09], "C": [1.54]}, "height_over_the_clean_face's_outermost_heavy_atom_ang": 1.6, "binding_energy_eV": {"r²SCAN": 289.39, "HSE06": 289.42, "PBEsol": 289.38}, "shifts": [{"from": "free SiH2(NHtBu)2's C bonded to 3 H and C", "eV": {"r²SCAN": -0.77, "HSE06": -0.75, "PBEsol": -0.8}, "initial-state_part_in_r²SCAN_eV": 0.35, "final-state_part_in_r²SCAN_eV": -1.12}], "in_r²SCAN": {"bader_charge_without_and_with_the_hole_e": [0.01, -1.08], "species'_gain_of_bader_electrons_with_the_hole": 0.12, "range_of_the_like_atoms'_initial-state_shifts_from_this_one_eV": [-0.17, 0.14], "correction_for_the_hole's_images_already_included_eV": 2.79}}, {"line": "Hf 4f7/2", "atom": "Hf5", "which_is": "surface Hf bonded to 6 O, and to N of the species", "atoms_like_it_with_itself": 2, "bond_lengths_ang": {"O": [2.0, 2.13, 2.15, 2.15, 2.2, 2.27], "species N": [2.27]}, "height_over_the_clean_face's_outermost_heavy_atom_ang": -1.5, "binding_energy_eV": {"r²SCAN": 21.28, "HSE06": 21.26, "PBEsol": 20.92}, "shifts": [{"from": "the substrate's own line", "eV": {"r²SCAN": -0.05, "HSE06": -0.04, "PBEsol": -0.05}, "initial-state_part_in_r²SCAN_eV": -0.09, "final-state_part_in_r²SCAN_eV": 0.04}], "in_r²SCAN": {"bader_charge_without_and_with_the_hole_e": [2.64, 2.76], "range_of_the_like_atoms'_initial-state_shifts_from_this_one_eV": [0.0, 0.28], "correction_for_the_hole's_images_already_included_eV": 2.47}}, {"line": "O 1s", "atom": "O6", "which_is": "surface O bonded to 3 Hf, and to Si of the species", "atoms_like_it_with_itself": 1, "bond_lengths_ang": {"Hf": [2.27, 2.36, 2.41], "species Si": [1.73]}, "height_over_the_clean_face's_outermost_heavy_atom_ang": -1.0, "binding_energy_eV": {"r²SCAN": 536.02, "HSE06": 536.01, "PBEsol": 536.09}, "shifts": [{"from": "the substrate's own line", "eV": {"r²SCAN": 0.82, "HSE06": 0.82, "PBEsol": 0.75}, "initial-state_part_in_r²SCAN_eV": 0.47, "final-state_part_in_r²SCAN_eV": 0.35}], "in_r²SCAN": {"bader_charge_without_and_with_the_hole_e": [-1.51, -0.91], "correction_for_the_hole's_images_already_included_eV": 2.53}}], "agreement_of_the_functionals": {"shifts_whose_sign_they_agree_on": 5, "shifts_whose_sign_they_disagree_on": 0, "other_shifts_within_0.1_eV_of_zero_in_one_or_more": 1, "their_mean_span": "0.05 eV, or 9% of the shifts' mean size"}, "clean_face's_top_atoms'_binding_energies_in_r²SCAN_eV": ["O bonded to H and Hf, 0.0 Å deep: 535.96", "Hf bonded to 7 O, 1.9 Å deep: 21.28", "Hf bonded to 7 O, 2.2 Å deep: 21.59", "O bonded to H and 2 Hf, 0.6 Å deep: 536.22", "O bonded to 3 Hf, 1.3 Å deep: 534.75", "O bonded to 3 Hf, 1.2 Å deep: 535.15", "Hf bonded to 6 O, 1.9 Å deep: 21.52", "O bonded to 4 Hf, 2.8 Å deep: 535.51", "O bonded to 3 Hf, 2.0 Å deep: 534.75", "O bonded to 3 Hf, 1.7 Å deep: 535.11", "O bonded to 3 Hf, 3.2 Å deep: 535.19"], "structure": {"about": "In Å, with z along the outward normal. The atoms with lines are numbered, and the rest of the species and the slab's nearest atoms follow.", "cell_ang": [[11.87, 0.0, 0.0], [-4.945, 11.033, 0.0], [0.0, 0.0, 25.0]], "atoms": ["Si1 0.00 0.00 0.00", "N2 0.31 1.96 -0.01", "C3 -0.29 2.85 1.04", "C4 0.27 4.27 0.90", "Hf5 0.54 2.10 -2.27", "O6 -0.37 0.10 -1.68", "H 1.38 -0.20 0.48", "H -1.10 0.20 1.00", "C -0.17 -4.22 0.69", "C -0.12 -2.74 1.07", "C 1.24 -2.47 1.73", "C -1.24 -2.47 2.09", "N -0.32 -1.86 -0.14", "H 0.01 -4.84 1.57", "H -1.15 -4.48 0.28", "H 0.63 -4.43 -0.02", "H 1.27 -1.50 2.21", "H 1.42 -3.24 2.49", "H 2.04 -2.53 0.99", "H -1.14 -3.15 2.94", "H -2.22 -2.65 1.63", "H -1.21 -1.45 2.46", "H -1.33 -1.94 -0.31", "C -1.81 2.88 0.96", "C 0.15 2.32 2.42", "H 1.35 4.25 0.72", "H -0.22 4.79 0.08", "H 0.08 4.84 1.81", "H -2.15 3.12 -0.04", "H -2.26 1.94 1.27", "H -2.19 3.66 1.62", "H 1.24 2.35 2.51", "H -0.18 1.30 2.59", "H -0.27 2.95 3.21", "H 1.30 1.97 0.22", "H -2.45 0.06 0.07", "O 1.79 3.61 -2.69", "H 2.91 1.98 -1.01", "H 2.13 -5.47 -1.00", "O 2.39 1.25 -1.44", "O 1.45 0.94 -3.80", "O -1.25 1.94 -3.44", "O -0.57 3.92 -1.99", "Hf 0.05 -2.09 -2.47", "H -3.60 -1.69 -0.96", "O -1.26 -3.66 -1.98", "Hf -2.56 0.43 -2.62", "O 2.92 -3.98 -0.74", "O 1.59 -6.21 -1.40", "H 3.74 -4.03 -0.25", "O -2.99 -0.10 -0.71", "O 3.53 3.55 -0.70", "Hf -0.14 -5.46 -2.41", "O 1.13 -3.83 -2.63", "O -1.96 -1.48 -3.26", "O 2.05 -1.45 -2.39", "O -3.60 2.26 -2.48", "Hf 0.68 5.43 -2.68", "O -4.07 -2.47 -1.37"]}, "run_times": ["the ground state of a slab in VASP, in PBEsol and then r²SCAN and then HSE06, with its answer to a field (159 atoms): 3,624 s on 16 vCPUs (Intel Xeon).", "a core hole of a slab in VASP, in PBEsol and then r²SCAN and then HSE06, 6 runs (159 atoms): 2,063 to 3,799 s each on 16 vCPUs (AMD EPYC, Intel Xeon)."]}